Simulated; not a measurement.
{"formula": "Sr3Au6Sn5", "space_group": "Pmmn", "property": "relaxed structure and formation energy", "method": {"name": "r²SCAN", "program": "dft", "known_error": "On alloys and other crystals with few anions or none in our tests, it missed measured formation enthalpies by 0.05 eV per atom and volumes by 1.5% on average. Its competing phases and elements may have used any of our builds. Put on one zero, their energies agreed within 0.13 meV per atom in nine of ten, but about one magnetic run in fifty ended in another state."}, "notes": ["A learned potential took the relaxation's first steps, and DFT finished it. No distortion of lower symmetry was looked for, except any that an order of spins or orbitals brings, so the crystal may be unstable against one.", "The values with spin–orbit coupling rest on a further run, with no atom moved. All the others leave it out.", "The hull is built from a list of measured and predicted phases of these elements, in the same method. Most of those were relaxed by a learned potential and then loosely by DFT, which in a few left the potential's cell as it was.", "In our tests the cohesive energies of 22 transition metals missed by 0.4 eV per atom on average, and a compound carries its elements' errors in proportion.", "The states at the Fermi level are averaged over about 0.1 eV.", "A label such as Sr1 counts that element's sites, in the structure's order.", "The formation energy is relative to fcc Sr (ferromagnetic in r²SCAN, unlike the real metal; the moments lower that metal by about 8 meV per Sr atom), fcc Au and grey Sn.", "Our list of phases has no other structure of this formula, so none was compared.", "r²SCAN puts grey tin, the reference for Sn, about 0.1 eV per atom too far below white tin, the metal (against the real difference in Mehl et al., arXiv:2010.07168). So a metal's formation energy can be about 0.1 eV too high for each Sn atom, as our fit to measured intermetallics also finds, with a wide scatter. That changes its energy above the hull only where elemental Sn is a competing phase."], "structure": {"origin_choice": 2, "cell": {"a": 4.66, "b": 13.865, "c": 10.531}, "sites": [["Sr", "2a", 0.25, 0.25, 0.2413], ["Sr", "4e", 0.25, 0.5657, 0.2494], ["Au", "2b", 0.25, 0.75, 0.0378], ["Au", "2b", 0.25, 0.75, 0.4873], ["Au", "4e", 0.25, 0.1084, 0.983], ["Au", "4e", 0.25, 0.5742, 0.6225], ["Sn", "2a", 0.25, 0.25, 0.7902], ["Sn", "4e", 0.25, 0.1212, 0.5243], ["Sn", "4e", 0.25, 0.5796, 0.8852]], "relaxed_in": "r²SCAN", "before_relaxation": {"source": "a calculated one from the Alexandria database", "space_group": "Pmmn", "origin_choice": 2, "cell": {"a": 4.72, "b": 14.032, "c": 10.521}, "sites": [["Sr", "2a", 0.25, 0.25, 0.2411], ["Sr", "4e", 0.25, 0.5647, 0.2491], ["Au", "2b", 0.25, 0.75, 0.039], ["Au", "2b", 0.25, 0.75, 0.4831], ["Au", "4e", 0.25, 0.1087, 0.9816], ["Au", "4e", 0.25, 0.5747, 0.6211], ["Sn", "2a", 0.25, 0.25, 0.7861], ["Sn", "4e", 0.25, 0.1197, 0.5244], ["Sn", "4e", 0.25, 0.5795, 0.8857]]}}, "values": {"formation_energy_eV_per_atom": -0.585, "energy_above_hull_meV_per_atom": 22, "cohesive_energy_eV_per_atom": 3.6, "band_gap_eV": 0.0, "states_at_fermi_level_per_eV_per_atom": 0.36, "unenhanced_sommerfeld_coefficient_mJ_per_K2_per_mol_of_atoms": 0.85, "density_g_per_cm3": 9.95, "volume_Å3_per_atom": 24.3, "magnetic_order": "none", "formation_energy_with_spin_orbit_eV_per_atom": -0.59, "band_gap_with_spin_orbit_eV": 0.0, "states_at_fermi_level_with_spin_orbit_per_eV_per_atom": 0.37, "dimensions_of_bonding": 3, "is_polar": false, "nearest_neighbours_Å": {"Au–Sn": 2.74, "Au–Au": 2.82, "Sr–Au": 3.32}, "neighbours": {"Sr1": "10 Au at 3.35 to 3.75 Å and 6 Sn (2 at 3.47 and 4 at 3.58 Å)", "Sr2": "7 Au at 3.32 to 3.70 Å and 8 Sn at 3.39 to 3.89 Å", "Au1": "4 Sn (2 at 2.86 and 2 at 2.95 Å), 4 Au at 3.05 Å and 4 Sr (2 at 3.39 and 2 at 3.75 Å)", "Au2": "2 Au at 2.82 Å, 4 Sn at 2.94 Å and 4 Sr (2 at 3.58 and 2 at 3.69 Å)", "Au3": "4 Sn (2 at 2.74, 1 at 2.80 and 1 at 2.82 Å), 2 Au at 3.05 Å and 4 Sr (1 at 3.35, 2 at 3.43 and 1 at 3.70 Å)", "Au4": "4 Sn (1 at 2.77, 2 at 2.87 and 1 at 2.90 Å), 1 Au at 2.82 Å and 4 Sr (2 at 3.32 and 2 at 3.66 Å)", "Sn1": "4 Au (2 at 2.82 and 2 at 2.95 Å), 2 Sn at 3.32 Å and 4 Sr at 3.48 Å", "Sn2": "5 Au (2 at 2.87, 1 at 2.90 and 2 at 2.94 Å), 2 Sn at 3.32 and 3.57 Å and 4 Sr (2 at 3.42, 1 at 3.47 and 1 at 3.89 Å)", "Sn3": "5 Au at 2.74 to 2.86 Å and 4 Sr (2 at 3.39 and 2 at 3.58 Å) [1 more Sr at 3.84 Å]"}, "lowest_mixture_of_other_formulas": [{"formula": "SrAu2Sn2", "space_group": "P4/nmm", "share_of_atoms": 0.893, "formation_energy_eV_per_atom": -0.585, "structure_is_from": "the Materials Project"}, {"formula": "SrAu2", "space_group": "Imma", "share_of_atoms": 0.107, "formation_energy_eV_per_atom": -0.793, "structure_is_from": "the Materials Project"}], "energy_above_that_mixture_meV_per_atom": 22}, "notes_on_the_results": {"notes": ["No lower state came from starting with parallel spins."]}, "run_times": {"relaxation_and_ground_state": ["The learned potential PET-MAD, first guess at the structure, which DFT may not use (28 atoms): 10 s on 4 vCPUs (AMD EPYC).", "r²SCAN single point (28 atoms, 16 k-points, spin-polarised): 63 s on 4 vCPUs (Intel Xeon).", "r²SCAN single point, 4 runs (28 atoms): from 10 s (60 k-points, light settings) to 51 s (144 k-points) on 16 vCPUs, summing to 2.0 min.", "r²SCAN relaxation (28 atoms, 60 k-points, 6 steps): 38 s on 16 vCPUs (Intel Xeon).", "r²SCAN single point with band energies (28 atoms, 72 k-points, bands at 85 k-points): 80 s on 16 vCPUs (Intel Xeon).", "r²SCAN single point with density of states (28 atoms, 32 k-points, 256-point k-mesh for the density of states): 46 s on 16 vCPUs (Intel Xeon).", "r²SCAN+SOC single point with density of states (28 atoms, 32 k-points, 256-point k-mesh for the density of states): 2.4 min on 16 vCPUs (Intel Xeon).", "Together these used 2.0 vCPU-hours."]}}